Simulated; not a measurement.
{"formula": "Sb3AsS6", "space_group": "Pmc2_1", "property": "surface energy and band edges", "of": {"face": "(0 1 2)", "terminations": ["S (out of SbS2), with S at 0.30 Å, As at 1.31 Å, Sb at 1.78 Å and S at 3.25 Å beneath it as cut", "Sb, with AsS2 at 0.23 Å, 2 S at 0.35 Å, S at 0.87 Å, Sb at 1.87 Å, SbS (out of SbS2) at 2.31 Å and 2 S at 2.48 Å beneath it as cut"]}, "method": {"name": "r²SCAN+rVV10 on a slab", "program": "dft"}, "notes": ["The cut isn't flat, but goes round some atoms.", "The cut breaks only long contacts, 2.1 Sb–S (3.13 Å) per nm², for the two new faces together.", "The slab's two sides differ, so its energy and stress are their means, and any pair of numbers is in the order of the terminations.", "The slab is bare and stoichiometric. A learned potential (PET-OMat) chose its cut.", "The values leave out spin–orbit coupling.", "The remaining notes are on the crystal's structure and ground state.", "Without spin–orbit coupling, a narrow gap in r²SCAN+rVV10 of a compound of Sb, Te, Hg or Tl can be too wide as well as too narrow."], "caution": "Some of these results are doubtful; see the notes after them.", "values": {"mean_surface_energy_J_per_m2": null, "ionisation_energy_eV": null, "electron_affinity_eV": null}, "structure": {"cell": {"a": 3.766, "b": 11.061, "c": 11.528}, "sites": [["Sb", "2a", 0, 0.0827, 0], ["Sb", "2a", 0, 0.2861, 0.3198], ["Sb", "2b", 0.5, 0.2232, 0.6129], ["As", "2b", 0.5, 0.4296, 0.9162], ["S", "2a", 0, 0.0628, 0.6706], ["S", "2a", 0, 0.3148, 0.8452], ["S", "2a", 0, 0.3834, 0.512], ["S", "2b", 0.5, 0.1324, 0.4167], ["S", "2b", 0.5, 0.1965, 0.0947], ["S", "2b", 0.5, 0.4495, 0.257]], "relaxed_in": "r²SCAN+rVV10", "starting_structure": "a calculated one from the Materials Project", "slab": {"atoms": 80, "thickness_A": 20.4, "surface_cell": {"a": 3.77, "b": 24.94, "gamma": 90.0}}}, "ground_state": {"method": "r²SCAN+rVV10", "program": "dft", "energy_above_hull_meV_per_atom": 20, "magnetic_order": "none"}, "notes_on_the_results": {"notes": ["As cut, the slab has an electric field inside, from a polar cut or from charge that passes between its sides, and it wasn't relaxed. Another termination of this face needn't have one. Such a field tilts a slab's levels, and makes its energy depend on its thickness. So its figures are unreliable, and none is given as a value."], "on_the_method": {"known_error": "None applies, since it gives no value."}}, "run_times": {"this_property": ["The learned potential PET-OMat, first guess at the structure, which DFT may not use (20 atoms): 8 s on 4 vCPUs (Intel Xeon).", "The learned potential PET-OMat, screening and relaxations of candidate slabs, 6 runs: from 39 s (at most 128 atoms, 1 face) to 7.2 min (at most 128 atoms, 13 faces) on 16 vCPUs (AMD EPYC), summing to 20 min.", "r²SCAN+rVV10 single point, 9 runs: from 24 s (20 atoms, 96 k-points) to 2.4 min (100 atoms, 6 k-points, cell with vacuum) on 16 vCPUs (AMD EPYC), summing to 9.3 min.", "r²SCAN+rVV10 single point, 9 runs (20 atoms): from 23 s (36 k-points) to 47 s (12 k-points, cell with vacuum) on 4 vCPUs (AMD EPYC), summing to 4.9 min.", "r²SCAN+rVV10 relaxation in a fixed cell (20 atoms, 10 k-points, cell with vacuum, 11 steps): 59 s on 4 vCPUs (AMD EPYC 9R45).", "r²SCAN+rVV10 relaxation in a fixed cell, 3 runs (10 k-points, cell with vacuum): from 22 s (20 atoms, 5 steps) to 47 s (40 atoms, 9 steps) on 16 vCPUs (AMD EPYC), summing to 1.9 min.", "r²SCAN+rVV10 single point with band energies, 2 runs (40 atoms, bands at 21 k-points, cell with vacuum): 62 s (12 k-points) and 67 s (24 k-points) on 16 vCPUs (AMD EPYC).", "r²SCAN+rVV10 single point with band energies, 2 runs (20 atoms, bands at 1 k-point): 23 s (32 k-points) and 23 s (24 k-points) on 4 vCPUs (AMD EPYC).", "HSE06 single point with band energies (20 atoms, 32 k-points, bands at 1 k-point): 30 s on 32 vCPUs (AMD EPYC).", "HSE06 single point, 2 runs (20 atoms, cell with vacuum): 6.3 min (8 k-points) and 9.2 min (10 k-points) on 16 vCPUs (AMD EPYC).", "Together these used 14 vCPU-hours.", "These runs were for 8 cuts of its faces together."]}}